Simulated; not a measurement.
{"formula": "Cs2Na(NH2)3", "space_group": "P4_2/m", "property": "relaxed structure and formation energy", "method": {"name": "r²SCAN", "program": "dft", "known_error": "On compounds other than oxides and halides in our tests, it missed measured formation enthalpies by 0.06 eV per atom and volumes by 1.6% on average. Its competing phases and elements may have used any of our builds. Put on one zero, their energies agreed within 0.13 meV per atom in nine of ten, but about one magnetic run in fifty ended in another state."}, "notes": ["A learned potential took the relaxation's first steps, and DFT finished it. No distortion of lower symmetry was looked for, except any that an order of spins or orbitals brings, so the crystal may be unstable against one.", "The hull is built from a list of measured and predicted phases of these elements, in the same method. Most of those were relaxed by a learned potential and then loosely by DFT, which in a few left the potential's cell as it was.", "The formation energy leaves out zero-point energy, which matters with so much hydrogen, and in our tests those of compounds rich in N–H bonds lay 0.06 to 0.19 eV per atom below their measured enthalpies.", "A label such as Cs1 counts that element's sites, in the structure's order.", "The formation energy is relative to bcc Cs, bcc Na, N₂ molecules and H₂ molecules.", "Our list of phases has no other structure of this formula, so none was compared.", "The gap in r²SCAN is typically 20 to 30% too narrow, by our tests."], "values": {"formation_energy_eV_per_atom": -0.415, "energy_above_hull_meV_per_atom": 0, "cohesive_energy_eV_per_atom": 2.98, "band_gap_eV": 2.21, "gap_is_direct": false, "least_direct_gap_eV": 2.32, "density_g_per_cm3": 2.84, "volume_Å3_per_atom": 16.41, "magnetic_order": "none", "dimensions_of_bonding": 3, "is_polar": false, "nearest_neighbours_Å": {"N–H": 1.02, "Na–N": 2.39, "Cs–N": 3.18}, "neighbours": {"Cs1": "6 N (4 at 3.30 and 2 at 3.57 Å) [CsN₆ octahedron, angles 75 to 105°]", "Cs2": "8 N (4 at 3.19 and 4 at 3.83 Å) [distorted CsN₈ triangular dodecahedron]", "Cs3": "6 N (2 at 3.18, 2 at 3.30 and 2 at 3.43 Å) [CsN₆ octahedron, angles 77 to 102°]", "Na": "4 N (2 at 2.39, 1 at 2.43 and 1 at 2.57 Å) [NaN₄ tetrahedron, angles 100 to 114°]", "N1": "2 H at 1.02 Å (102° apart), 2 Na at 2.43 and 2.57 Å (Na–N–Na 80°) and 5 Cs (2 at 3.30, 1 at 3.57 and 2 at 3.83 Å)", "N2": "2 H at 1.02 Å (102° apart), 1 Na at 2.39 Å and 4 Cs at 3.18 to 3.43 Å", "H1, H2 and H3": "1 N at 1.02 Å"}, "shortest_distances_of_other_pairs_Å": {"Na–Na": 3.2, "Cs–Na": 3.68}, "lowest_mixture_of_other_formulas": [{"formula": "CsNa(NH2)2", "space_group": "P3_221", "share_of_atoms": 0.667, "formation_energy_eV_per_atom": -0.418, "structure_is_by_analogy": true}, {"formula": "CsNH2", "space_group": "P2_1/m", "share_of_atoms": 0.333, "formation_energy_eV_per_atom": -0.405, "structure_is_by_analogy": true}], "energy_above_that_mixture_meV_per_atom": -2}, "structure": {"cell": {"a": 7.708, "c": 13.255}, "sites": [["Cs", "2a", 0, 0, 0], ["Cs", "2f", 0.5, 0.5, 0.25], ["Cs", "4i", 0, 0.5, 0.1564], ["Na", "4j", 0.3682, 0.3398, 0], ["N", "4j", 0.2989, 0.6469, 0], ["N", "8k", 0.1961, 0.7221, 0.3491], ["H", "8k", 0.0817, 0.6615, 0.3669], ["H", "8k", 0.1567, 0.8125, 0.2974], ["H", "8k", 0.2698, 0.3089, 0.44]], "relaxed_in": "r²SCAN", "before_relaxation": {"source": "a guess, made by putting other elements into another crystal's structure, and relaxing or resizing it with learned potentials", "space_group": "P4_2/m", "cell": {"a": 7.649, "c": 13.287}, "sites": [["Cs", "2a", 0, 0, 0], ["Cs", "2f", 0.5, 0.5, 0.25], ["Cs", "4i", 0, 0.5, 0.1545], ["Na", "4j", 0.369, 0.3358, 0], ["N", "4j", 0.3042, 0.6461, 0], ["N", "8k", 0.1877, 0.72, 0.3479], ["H", "8k", 0.0704, 0.6631, 0.3654], ["H", "8k", 0.1516, 0.8146, 0.2976], ["H", "8k", 0.2693, 0.3053, 0.4404]]}}, "notes_on_the_results": {"notes": ["Through its 4 N, Na shares an edge with 1 Na. That count leaves out Cs.", "The relaxed crystal is itself among the listed phases, one built by analogy with a form of K₂NaN₃H₆.", "No moments survive from a start with parallel spins.", "The band gap is indirect, from R to Γ. The least direct gap lies at Γ."]}, "run_times": {"relaxation_and_ground_state": ["The learned potential PET-MAD, first guess at the structure, which DFT may not use (48 atoms): 14 s on 4 vCPUs (AMD EPYC).", "r²SCAN single point, 2 runs (48 atoms): 12 s (18 k-points, spin-polarised) and 15 s (75 k-points) on 16 vCPUs (Intel Xeon).", "r²SCAN relaxation (48 atoms, 18 k-points, 6 steps): 13 s on 16 vCPUs (Intel Xeon).", "r²SCAN single point with band energies, 2 runs (48 atoms, 18 k-points): 14 s (bands at 8 k-points) and 20 s (bands at 17 k-points) on 16 vCPUs (Intel Xeon).", "Together these used 21 vCPU-minutes."]}}